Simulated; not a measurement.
{"formula": "Rb2TcBr6", "space_group": "Fm-3m", "property": "magnetocrystalline anisotropy and orbital moments", "method": {"name": "r²SCAN with spin–orbit coupling, in the projected form, by second variation", "program": "dft", "known_error": "On insulators with first-row d³ or high-spin d⁵ ions in our tests, it missed the measured anisotropy by up to 0.35 meV per magnetic atom. On eight of those in the DFT code, second variation missed by up to 0.13 meV, which was half of that crystal's measured value, and gave the wrong sign for one with a tiny anisotropy. r²SCAN has no unique form for spins that can tilt. On 60 random magnets with small cells, in the DFT code but with older PAW data and coarser k-meshes, the spin–orbit part in its multicollinear form, which we trust less, differed from the projected form's by a median of 21%, and had the other sign for 6. In the projected form, second variation came within 10% of self-consistent runs for 56 of the 58 of those that had both."}, "notes": ["With 4d and 5d ions we have set three insulators against measurements, whose sizes are uncertain by a factor of two or three. For SrRu₂O₆ and NaOsO₃ r²SCAN gave the measured easy axis, but a smaller size, by up to about five times, or fifteen with canting left out. For (NH₄)₂ReF₆, with rubidium standing in for its ammonium, it gave about twice the size that a powder's susceptibility suggests, and the other sign.", "The anisotropy is for 0 K, and includes the dipolar energy. We haven't tested the orbital moments against measurements.", "The remaining notes are on the crystal's structure and ground state.", "Without a U, the gap in r²SCAN+rVV10 of a compound with moments on an open d shell can be several times too narrow.", "r²SCAN+rVV10 can choose the wrong magnetic order, or give one to a crystal that really has none."], "structure": {"cell": {"a": 10.409}, "sites": [["Rb", "8c", 0.25, 0.25, 0.25], ["Tc", "4a", 0, 0, 0], ["Br", "24e", 0.242, 0, 0]], "relaxed_in": "r²SCAN+rVV10", "starting_structure": "a calculated one, made by putting other elements into a structure from the Materials Project or the Crystallography Open Database and relaxing it with the learned potential PET-OMat"}, "values": {"anisotropy_constant_MJ_per_m3": 0.0014, "anisotropy_energy_meV_per_magnetic_atom": 0.0025, "easy_axis": "c", "direction_is_clear_of_the_known_error": false, "orbital_moments_μB": {"spins along c": {"Tc": 0.03, "Br": 0.003}, "spins along a": {"Tc": 0.03, "Br": 0.003}}}, "ground_state": {"method": "r²SCAN+rVV10", "program": "dft", "energy_above_hull_meV_per_atom": 0, "magnetic_order": "antiferromagnetic"}, "notes_on_the_results": {"notes": ["In the calculated order, spins are opposed in 2/3 of the Tc–Tc pairs at 7.36 Å and in none at 10.41 Å. The real crystal's pattern can be another.", "Spin–orbit coupling is added to the collinear state by second variation. In r²SCAN the spin moments within atomic spheres are Tc ±2.21, Br ±0.03 μB. Without spin–orbit coupling, and on a rough k-mesh, the gap is about 1.8 eV.", "The easy axis comes out as c. Spins at right angles to it, along a, cost 0.0025 meV per magnetic atom more, so K = 0.0014 MJ/m³, to within about 0.0025 from the k-points and their smearing. K is too near its error, so which direction is easier isn't settled. The order has less symmetry than the crystal, and this is for the domain whose spins are reversed by the shortest step along [011] and kept by that along [110].", "In meV per magnetic atom, the energy along a less that along c is made of +0.0082 from spin–orbit coupling in second variation and −0.0057 from the dipolar fields between the atoms (without a sample's shape). Half the change in each element's spin–orbit energy is Rb +0.0013, Tc +0.0144, Br −0.0106. That splits what two elements cause together equally between them, and would add up to the first part if second order were exact. Here the shares add up to +0.0051, which is far from it, so they are at best a rough guide to which element causes the anisotropy.", "Orbital moments are means over a site's atoms, projected on orthogonalised (Löwdin) atomic orbitals, in second variation, and positive where parallel to the atom's spin.", "The dipolar part is summed over the spin density of the run without spin–orbit coupling. It leaves out each atom's field on itself, taking an atom to be all the points that lie nearest to it.", "In its projected form, r²SCAN sees the spin density only along the direction that is being tested, so a tilt of the spins away from that direction has no exchange field.", "The finest k-mesh has 216 points, with a smearing of 0.05 eV. The directions are compared by their free energies at that smearing. The PAW data and the cutoff, of 528 eV, are the defaults of the DFT code."]}, "run_times": {"this_property": ["r²SCAN single point (18 atoms, 3×3×3 k-mesh, spin-polarised): 10 s on 4 vCPUs (Intel Xeon).", "NumPy and SciPy, dipolar sum over the spin density: 12 s on 4 vCPUs (Intel Xeon).", "r²SCAN single point with force-theorem magnetic anisotropy, continued from the converged state (18 atoms, 3×3×3 k-mesh, 6×6×6 k-mesh for the non-self-consistent bands, spin-polarised): 95 s on 4 vCPUs (Intel Xeon).", "Together these used 7.8 vCPU-minutes."]}}